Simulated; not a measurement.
{"formula": "MgRhPt2", "space_group": "P4/mmm", "property": "Bader charges", "method": {"name": "r²SCAN, with Bader's analysis of the density", "program": "our DFT code", "known_error": "In our tests on over 100 crystals, our DFT code's and VASP's mean charges of an element differed by 0.01 e in the median, and by about 0.3 e at most, in perchlorates, where our DFT code's match a calculation with all the electrons."}, "notes": ["A Bader charge is not an oxidation state: in a salt it's usually smaller, and in an alloy it also counts how the atoms share the space.", "Our own script averages the atoms' charges, and gives any maximum of the density on a bond between two like atoms of a non-metal or metalloid to those atoms.", "Electrons between the atoms, as in an electride, count as an atom's unless the density has a maximum there.", "The values leave out spin–orbit coupling."], "structure": {"cell": {"a": 3.886, "c": 3.931}, "sites": [["Mg", "1a", 0, 0, 0], ["Rh", "1c", 0.5, 0.5, 0], ["Pt", "2e", 0, 0.5, 0.5]], "relaxed_in": "r²SCAN", "starting_structure": "a calculated one from the Alexandria database"}, "values": {"mean_charges_e": {"Mg": 1.65, "Rh": -0.27, "Pt": -0.69}, "mean_basin_volumes_Å3": {"Mg": 4.9, "Rh": 16.5, "Pt": 19.0}}, "ground_state": {"method": "r²SCAN", "program": "our DFT code", "energy_above_hull_meV_per_atom": 27, "magnetic_order": "none"}, "run_times": {"this_property": ["Our DFT code, r²SCAN single point with Bader charges (4 atoms, 3,528 k-points): 23 s on 4 vCPUs (Intel Xeon)."]}}